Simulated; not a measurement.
{"formula": "CaCuAuSi2", "space_group": "I-4m2", "property": "surface energy and work function", "of": {"face": "(1 0 1)", "terminations": ["half a plane of Ca, with Cu at 0.96 Å beneath it as cut", "half a plane of Ca, with Au at 0.96 Å beneath it as cut"]}, "method": {"name": "r²SCAN on a slab", "program": "dft", "known_error": "In our r²SCAN tests, work functions were 0.2 eV too low on average and up to 0.7 (37 faces of 16 crystals), and five elements' mean surface energies within 21% of measurement; compounds' are untested."}, "notes": ["The surface stress is rough: in our test on one face of a metal, it went from 0.8 to 1.9 N/m with the mesh and the thickness.", "The cut leaves half of one plane on each side, and a face that ends in a whole plane can have very different values.", "The cut breaks 17.6 Ca–Si (3.16 Å), 8.8 Ca–Au (3.27 Å), 8.8 Ca–Cu (3.27 Å), 8.8 Cu–Au (2.94 Å), 4.4 Au–Si (2.48 Å) and 4.4 Cu–Si (2.48 Å) bonds per nm², for the two new faces together.", "The slab's two sides differ, so its energy and stress are their means, and any pair of numbers is in the order of the terminations.", "The slab is bare and stoichiometric. A learned potential (PET-OMat) chose its cut and starting positions, from which r²SCAN relaxed it, with its middle held. A reconstruction may have been missed, and no other thickness was tried.", "The values leave out spin–orbit coupling."], "structure": {"cell": {"a": 4.159, "c": 10.086}, "sites": [["Ca", "2a", 0, 0, 0], ["Cu", "2c", 0, 0.5, 0.25], ["Au", "2d", 0, 0.5, 0.75], ["Si", "4e", 0, 0, 0.3846]], "relaxed_in": "r²SCAN", "starting_structure": "a calculated one from the Open Quantum Materials Database", "slab": {"atoms": 40, "thickness_A": 15.4, "surface_cell": {"a": 5.84, "b": 8.29, "gamma": 110.3}}}, "values": {"mean_surface_energy_J_per_m2": 1.13, "work_function_eV": [2.72, 2.84], "mean_tensile_surface_stress_averaged_over_directions_N_per_m": 0.4, "outer_atoms_move_out_from_slab_middle_A": [{"Ca": -0.27}, {"Ca": -0.26}]}, "ground_state": {"method": "r²SCAN", "program": "dft", "energy_above_hull_meV_per_atom": 1, "magnetic_order": "none"}, "notes_on_the_results": {"notes": ["Another cut of this face gives 1.17 J/m², as the mean of its two sides."]}, "run_times": {"this_property": ["The learned potential PET-OMat, first guess at the structure, which DFT may not use (5 atoms): 8 s on 4 vCPUs (AMD EPYC).", "The learned potential PET-OMat, screening and relaxations of candidate slabs, 3 runs (at most 112 atoms): from 41 s (1 face) to 3.1 min (12 faces) on 16 vCPUs (AMD EPYC), summing to 4.8 min.", "r²SCAN relaxation in a fixed cell, 6 runs (cell with vacuum): from 56 s (30 atoms, 49 k-points, 5 steps) to 3.1 min (40 atoms, 35 k-points, 5 steps) on 16 vCPUs (Intel Xeon), summing to 9.3 min.", "r²SCAN single point, 9 runs: from 46 s (10 atoms, 1,183 k-points) to 2.7 min (10 atoms, 1,190 k-points) on 16 vCPUs (Intel Xeon), summing to 14 min.", "r²SCAN single point, 2 runs (5 atoms): 2.0 min (2,873 k-points) and 3.5 min (2,600 k-points) on 4 vCPUs (Intel Xeon).", "Together these used 7.7 vCPU-hours.", "These runs were for 6 cuts of its faces together."]}}